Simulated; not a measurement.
{"formula": "SrZn2AsN", "space_group": "Cmcm", "property": "dielectric response", "method": {"name": "r²SCAN perturbation theory, at 0 K", "program": "dft", "known_error": "In our tests against measurements, in r²SCAN, electronic permittivities of main-group and closed-shell compounds were typically 4% too high (65 crystals), and static ones over 40 were from 6 to 130% too high, the largest worst (8, mostly measured at room temperature)."}, "notes": ["The indices and the reflectance, at normal incidence, hold well below the gap and above the vibrations, and the polarisability is by Clausius and Mossotti's relation. A single permittivity is a mean over directions, and the single index and the reflectance follow from the mean electronic permittivity. The principal indices are listed lowest first, and the birefringence is their spread.", "Tensors have x along a and y in the plane of a and b, and a Born tensor is that of the atom at its site's listed position, with a row for each direction of the field.", "The listed frequencies are harmonic, at Γ and transverse, with each degenerate set given once. Stability away from Γ wasn't calculated."], "caution": "Some of these results are doubtful; see the notes after them.", "values": {"static_permittivity": 52.3, "electronic_permittivity": 14.5, "ionic_permittivity": 37.8, "refractive_index": 3.8, "principal_refractive_indices": [3.287, 3.937, 4.132], "birefringence": 0.845, "reflectance_below_the_gap": 0.341, "electronic_polarisability_Å3_per_formula_unit": 17.1, "static_permittivity_tensor": [[42.8, 0, 0], [0, 18.4, 0], [0, 0, 95.7]], "electronic_permittivity_tensor": [[15.5, 0, 0], [0, 10.8, 0], [0, 0, 17.1]], "born_charges_e": [{"site": "Sr", "mean": 2.63, "tensor": [[2.87, 0, 0], [0, 2.5, 0], [0, 0, 2.51]]}, {"site": "Zn", "mean": 2.48, "tensor": [[2.18, 0, 0], [0, 2.5, -0.07], [0, 0.17, 2.75]]}, {"site": "As", "mean": -4.08, "tensor": [[-4.67, 0, 0], [0, -2.25, 0], [0, 0, -5.33]]}, {"site": "N", "mean": -3.5, "tensor": [[-2.57, 0, 0], [0, -5.26, -0.57], [0, -1.12, -2.68]]}], "infrared_active_frequencies_cm-1": [72, 103, 112, 137, 140, 143, 146, 180, 189, 191, 346, 715, 731], "permittivity_that_each_adds": [22.8, 0.14, 2.25, 1.96, 0.7, 0.86, 5.54, 1.31, 0.12, 1.2, 0.07, 0.76, 0.07], "other_optical_frequencies_cm-1": [85, 86, 88, 90, 103, 123, 128, 150, 155, 164, 170, 212, 253, 262], "highest_polar_longitudinal_frequency_cm-1": 789}, "structure": {"cell": {"a": 3.914, "b": 12.278, "c": 7.298}, "sites": [["Sr", "4c", 0, 0.4609, 0.25], ["Zn", "8f", 0, 0.1503, 0.0591], ["As", "4c", 0, 0.7319, 0.25], ["N", "4a", 0, 0, 0]], "relaxed_in": "r²SCAN", "starting_structure": "a calculated one from the Alexandria database"}, "ground_state": {"method": "r²SCAN", "program": "dft", "energy_above_hull_meV_per_atom": 48, "magnetic_order": "none"}, "notes_on_the_results": {"notes": ["The k-mesh may be coarse for the vibrations. It wasn't refined further, since a small error in their forces would change the static permittivity by under 4%.", "The least direct gap is only 0.34 eV in r²SCAN, whose gaps are usually too narrow, so the electronic permittivity and the figures that grow with it may be too large. In our tests r²SCAN's ε∞ was 7% above measurement in GaAs, but 29% in Cu₂O, whose band edge has d states.", "Of the 37.8 that the ions add to the mean permittivity, 22.8 comes from the vibration at 72 cm⁻¹ (kinetic energy 47% Zn and 46% As) and 5.54 from that at 146 cm⁻¹ (49% Zn, 31% As and 17% N). The polar vibrations' mean frequency, weighted by what each adds and taken over inverse squares, is 86 cm⁻¹.", "The lowest optical vibration's kinetic energy is 47% Zn and 46% As, and the highest one's 94% N.", "With so narrow a gap the electronic permittivity can be far off.", "The structure's symmetry forbids piezoelectricity.", "The remaining notes are on the crystal's structure and ground state.", "In r²SCAN, a gap as narrow as this crystal's is often half the real one, or less."]}, "run_times": {"this_property": ["r²SCAN DFPT Γ-point phonons, permittivity and Born charges with their ground state (10 atoms, 240 k-points, further k-points of its own for the field's response): 2.2 min on 16 vCPUs (Intel Xeon)."]}}